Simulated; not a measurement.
{"material": "Pd(001) on LiTaO₃(10−10) (lithium niobate structure)", "family": "metal films on oxides and halides", "design": {"metal": "Pd(001)", "substrate": "LiTaO3(10-10)"}, "interface": "Pd(001) on LiTaO₃(10−10) (lithium niobate structure)", "metal_structure": "fcc", "model": "A clean film on a clean face, at 0 K. It is strained to a common cell with at least six of its atoms to a layer, and never to a smaller one or a multiple of that, even where the two lattices match, so it usually meets the face at many different sites. The work of adhesion is the work to part them, or twice the metal's surface energy if that is less. The contact angle follows from it by the Young–Dupré equation.", "method": "r²SCAN+rVV10 with PAW at 450 eV, in the DFT code. The learned potential PET-MAD searched for the face's reconstruction and the film's placing, and DFT relaxed the lowest that it found, with the ceramic's lower half held and the film's outer layers rigid. There is no dipole correction. Each material's crystal and surface energy, and an insulator's band edges, were calculated once beforehand, and aren't among this design's timed runs.", "check_against_measurements": {"summary": "The work of adhesion was compared with published wetting, mostly read at second hand (Harding 1970, Ogino 1973, Li 1992, Gladkikh 2015, and others). Nearly all is of liquid drops, whose works were divided by 0.78, the median ratio of the liquids' measured tensions to the calculated surface energies. On 46 pairs, changes were 0.73 J/m² off, against 0.84 for predicting none, but changes of substrate alone were no better than predicting none, and Fe, Co and Ni on silica came out about 1 J/m² too low. So the least change is supported only for a change of metal. A single contact angle, fitted to all pairs, does better, at 0.60. Pairs that reacted in the laboratory were left out, though some are allowed here, such as Ti on MgO. The angle was not scored, and the height and the barrier are unchecked. Three pairs that were found later, on Y₂O₃ and BaTiO₃, were missed by 0.4 to 0.6 J/m², and leave those figures nearly as they are. Only 16 of the listed crystals were compared, so the rest are unchecked, as are films of Sb, Bi and compounds.", "properties": {"work of adhesion": {"bar": "missed, with an error in a change of 0.73 J/m² where at most 0.45 was allowed, and 73% of signs right where 80% were needed", "least_change_taken_as_resolved": "0.8 J/m²"}}, "failed": {"a work of adhesion's change between two substrates": "an error in a change of 0.68 J/m², against a bar of 0.45 and 0.60 for predicting no change"}}, "known_limit": "The work to part is the strained film's, while the metal's surface energy is the unstrained one. The contact angle, the cap on the work of adhesion and any interface energy therefore mix the two, and may be biased where the strain changes the film's area by over 5%, as it does in this cell. The size of that bias wasn't calculated.", "warnings": ["There is no Hubbard U, and no spin unless the metal is a magnet, so electrons that pass to the oxide's cations are poorly described."], "work_of_adhesion_J_per_m2": 1.17, "work_to_part_J_per_m2": 1.17, "work_to_part_before_sides_relax_J_per_m2": 1.86, "work_to_part_by_PET_MAD_J_per_m2": 0.69, "given_back_as_sides_relax_J_per_m2": {"film": 0.05, "ceramic": 0.65}, "contact_angle_degrees": 116, "metal_surface_energy_J_per_m2": 2.1, "ceramic_surface_energy_mean_of_both_faces_J_per_m2": 1.66, "first_layer_above_highest_ceramic_atom_angstrom": 1.41, "first_layer_to_nearest_ceramic_atom": {"Pd–O": {"least_angstrom": 2.1, "mean_angstrom": 2.39, "film_atoms": 17, "film_atoms_near_the_least": 13, "near_means_within_angstrom": 0.35}, "Pd–Li": {"least_angstrom": 2.57, "mean_angstrom": 3.04, "film_atoms": 17, "film_atoms_near_the_least": 8, "near_means_within_angstrom": 0.35}, "Pd–Ta": {"least_angstrom": 2.62, "mean_angstrom": 3.1, "film_atoms": 17, "film_atoms_near_the_least": 10, "near_means_within_angstrom": 0.35}}, "in_the_top_angstrom_of_a_cell_of_the_bare_face": "4 O and 2 Li", "area_angstrom2": 140.8, "film_principal_strains": [0.0673, 0.0249], "angle_as_laid_between_film_shortest_in_plane_bond_and_face_shortest_repeat_degrees": 33.9, "k_mesh": [3, 2, 1], "electron_barrier_with_HSE06_edges_eV": 2.04, "ceramic_HSE06_gap_on_its_mesh_eV": 5.48, "barrier_range_over_the_middle_atoms_eV": 0.91, "barrier_definition": "The bulk's HSE06 conduction edge, lined up on the electrostatic potential at the slab's middle atoms, less the slab's r²SCAN+rVV10 Fermi level. The range is the span of those atoms' line-ups. That span is between single sites of a thin, relaxed slab, and isn't the mean's error. In 173 test designs the innermost atoms alone moved the mean by at most about 0.25 eV.", "bulk_HSE06_and_r2SCAN_edges_seconds_on_16_CPUs": 25, "crystals": ["LiTaO₃ is indexed in R3c, with a = 5.116 Å, c = 13.763 Å, as DFT relaxed it. It started from the Crystallography Open Database's entry 2101846, which PET-MAD relaxed first."], "structure_relaxed_by_PET_MAD": {"cell_angstrom": [[3.565, -9.59, 0.0], [14.683, 0.0, 0.0], [0.0, 0.0, 27.103]], "elements": ["O", "O", "O", "O", "O", "O", "O", "O", "Li", "Li", "Li", "Li", "Ta", "Ta", "Ta", "Ta", "O", "O", "O", "O", "O", "O", "O", "O", "O", "O", "O", "O", "Li", "Li", "Li", "Li", "Ta", "Ta", "Ta", "Ta", "O", "O", "O", "O", "O", "O", "O", "O", "O", "O", "O", "O", "Li", "Li", "Li", "Li", "Ta", "Ta", "Ta", "Ta", "O", "O", "O", "O", "O", "O", "O", "O", "O", "O", "O", "O", "Li", "Li", "Li", "Li", "Ta", "Ta", "Ta", "Ta", "O", "O", "O", "O", "O", "O", "O", "O", "O", "O", "O", "O", "Li", "Li", "Li", "Li", "Ta", "Ta", "Ta", "Ta", "O", "O", "O", "O", "O", "O", "O", "O", "O", "O", "O", "O", "Li", "Li", "Li", "Li", "Ta", "Ta", "Ta", "Ta", "O", "O", "O", "O", "Pd", "Pd", "Pd", "Pd", "Pd", "Pd", "Pd", "Pd", "Pd", "Pd", "Pd", "Pd", "Pd", "Pd", "Pd", "Pd", "Pd", "Pd", "Pd", "Pd", "Pd", "Pd", "Pd", "Pd", "Pd", "Pd", "Pd", "Pd", "Pd", "Pd", "Pd", "Pd", "Pd", "Pd", "Pd", "Pd", "Pd", "Pd", "Pd", "Pd", "Pd", "Pd", "Pd", "Pd", "Pd", "Pd", "Pd", "Pd", "Pd", "Pd", "Pd", "Pd", "Pd", "Pd", "Pd", "Pd", "Pd", "Pd", "Pd", "Pd", "Pd", "Pd", "Pd", "Pd", "Pd", "Pd", "Pd", "Pd"], "positions_angstrom": [[2.178, -5.12, 5.5], [0.395, -0.324, 5.5], [10.102, -6.69, 5.5], [8.32, -1.895, 5.5], [11.393, -3.023, 6.428], [13.176, -7.818, 6.428], [5.548, -7.052, 6.429], [3.766, -2.257, 6.429], [11.928, -6.438, 6.149], [10.146, -1.643, 6.149], [5.506, -8.912, 6.149], [3.724, -4.116, 6.149], [9.339, -7.655, 6.781], [7.557, -2.86, 6.781], [15.652, -4.887, 6.781], [13.87, -0.092, 6.781], [7.039, -4.629, 6.499], [8.821, -9.424, 6.499], [14.104, -3.885, 6.499], [15.887, -8.68, 6.499], [8.057, -6.739, 7.792], [6.275, -1.944, 7.792], [13.497, -1.622, 7.793], [15.279, -6.417, 7.793], [3.728, -8.656, 8.012], [1.946, -3.861, 8.012], [8.966, -2.998, 8.012], [10.749, -7.793, 8.012], [15.285, -2.434, 8.211], [17.068, -7.229, 8.211], [8.882, -4.957, 8.21], [7.1, -0.162, 8.21], [12.504, -3.474, 7.727], [14.286, -8.269, 7.727], [6.096, -5.986, 7.727], [4.314, -1.19, 7.727], [12.175, -5.362, 7.999], [10.392, -0.567, 7.999], [4.614, -4.77, 8.0], [6.396, -9.566, 8.0], [11.455, -2.828, 9.244], [13.237, -7.624, 9.244], [5.724, -7.16, 9.244], [3.942, -2.364, 9.244], [7.327, -4.769, 9.415], [9.11, -9.564, 9.415], [14.231, -3.591, 9.415], [16.013, -8.386, 9.415], [7.83, -8.005, 9.463], [6.048, -3.21, 9.463], [14.281, -5.607, 9.463], [12.498, -0.812, 9.463], [5.035, -9.044, 9.463], [3.253, -4.249, 9.463], [11.486, -6.646, 9.463], [9.703, -1.851, 9.463], [2.936, -6.122, 9.662], [1.154, -1.327, 9.662], [10.022, -5.434, 9.662], [8.24, -0.639, 9.662], [3.754, -8.438, 10.76], [1.994, -3.628, 10.762], [9.167, -3.163, 10.754], [10.94, -7.961, 10.757], [12.489, -5.603, 10.833], [10.696, -0.802, 10.812], [4.696, -4.391, 10.833], [6.493, -9.201, 10.778], [11.302, -3.992, 10.766], [13.114, -8.783, 10.767], [4.822, -6.352, 10.707], [2.964, -1.607, 10.769], [8.413, -5.027, 10.889], [6.623, -0.216, 10.893], [14.838, -2.627, 10.878], [16.664, -7.519, 10.901], [8.049, -6.912, 11.103], [6.155, -2.101, 11.148], [13.322, -1.508, 11.104], [15.176, -6.276, 11.104], [7.238, -4.371, 12.274], [8.978, -9.18, 12.286], [14.432, -3.941, 12.228], [16.129, -8.741, 12.29], [2.845, -6.324, 12.495], [1.138, -1.495, 12.395], [9.864, -5.358, 12.513], [7.951, -0.543, 12.586], [16.381, -4.761, 12.369], [14.488, -0.111, 12.958], [9.718, -7.228, 13.047], [8.102, -2.483, 13.124], [13.762, -5.819, 12.455], [11.872, -1.055, 12.508], [7.234, -8.209, 12.421], [5.472, -3.421, 12.464], [11.289, -2.964, 12.552], [13.054, -7.686, 12.548], [5.52, -7.184, 12.38], [3.64, -2.671, 12.781], [12.552, -5.019, 13.79], [10.531, -0.366, 13.704], [5.105, -4.91, 13.743], [6.594, -9.566, 13.638], [7.814, -7.117, 13.838], [6.208, -2.404, 13.862], [13.159, -1.347, 13.818], [14.987, -6.174, 13.812], [7.117, -5.345, 13.911], [6.029, -0.545, 13.862], [13.996, -3.079, 13.857], [15.628, -7.921, 13.965], [4.236, -6.682, 13.649], [2.359, -1.767, 13.798], [10.722, -4.303, 13.754], [12.381, -8.955, 13.754], [3.934, -8.428, 14.332], [1.12, -2.991, 14.611], [9.274, -3.292, 14.473], [10.81, -8.061, 14.369], [10.553, -16.694, 15.894], [9.372, -8.768, 16.083], [9.974, -12.595, 15.974], [11.775, -10.366, 16.112], [13.483, -8.173, 16.096], [12.302, -14.396, 15.981], [14.097, -12.038, 16.05], [15.848, -9.815, 16.028], [17.519, -7.539, 15.98], [14.637, -15.997, 15.91], [16.345, -13.779, 15.987], [18.153, -11.542, 16.113], [19.964, -9.412, 15.926], [18.761, -15.488, 15.942], [20.672, -13.337, 16.049], [7.604, -11.036, 16.051], [8.234, -14.992, 15.953], [5.013, -7.32, 17.806], [7.328, -9.007, 17.83], [7.94, -12.99, 17.858], [9.68, -10.708, 17.888], [11.42, -8.398, 17.879], [10.274, -14.649, 17.805], [12.027, -12.422, 17.866], [13.823, -10.128, 17.904], [15.571, -7.86, 17.85], [12.61, -16.299, 17.823], [14.379, -14.128, 17.833], [16.119, -11.858, 17.848], [17.919, -9.552, 17.845], [16.739, -15.758, 17.846], [18.51, -13.562, 17.85], [20.257, -11.27, 17.86], [20.878, -15.248, 17.858], [10.594, -16.627, 19.657], [9.386, -8.729, 19.657], [9.99, -12.678, 19.657], [11.743, -10.421, 19.657], [13.495, -8.165, 19.657], [12.347, -14.37, 19.657], [14.099, -12.114, 19.657], [15.851, -9.857, 19.657], [17.604, -7.6, 19.657], [14.703, -16.062, 19.657], [16.456, -13.806, 19.657], [18.208, -11.549, 19.657], [19.96, -9.293, 19.657], [18.812, -15.498, 19.657], [20.564, -13.242, 19.657], [7.634, -10.985, 19.657], [8.238, -14.934, 19.657], [4.975, -7.318, 21.603], [7.332, -9.011, 21.603], [7.936, -12.96, 21.603], [9.688, -10.703, 21.603], [11.44, -8.447, 21.603], [10.292, -14.652, 21.603], [12.045, -12.396, 21.603], [13.797, -10.139, 21.603], [15.549, -7.883, 21.603], [12.649, -16.344, 21.603], [14.401, -14.088, 21.603], [16.154, -11.832, 21.603], [17.906, -9.575, 21.603], [16.758, -15.78, 21.603], [18.51, -13.524, 21.603], [20.262, -11.267, 21.603], [20.866, -15.216, 21.603]]}, "structure_relaxed_by_DFT": {"cell_angstrom": [[3.565, -9.59, 0.0], [14.683, 0.0, 0.0], [0.0, 0.0, 27.103]], "elements": ["O", "O", "O", "O", "O", "O", "O", "O", "Li", "Li", "Li", "Li", "Ta", "Ta", "Ta", "Ta", "O", "O", "O", "O", "O", "O", "O", "O", "O", "O", "O", "O", "Li", "Li", "Li", "Li", "Ta", "Ta", "Ta", "Ta", "O", "O", "O", "O", "O", "O", "O", "O", "O", "O", "O", "O", "Li", "Li", "Li", "Li", "Ta", "Ta", "Ta", "Ta", "O", "O", "O", "O", "O", "O", "O", "O", "O", "O", "O", "O", "Li", "Li", "Li", "Li", "Ta", "Ta", "Ta", "Ta", "O", "O", "O", "O", "O", "O", "O", "O", "O", "O", "O", "O", "Li", "Li", "Li", "Li", "Ta", "Ta", "Ta", "Ta", "O", "O", "O", "O", "O", "O", "O", "O", "O", "O", "O", "O", "Li", "Li", "Li", "Li", "Ta", "Ta", "Ta", "Ta", "O", "O", "O", "O", "Pd", "Pd", "Pd", "Pd", "Pd", "Pd", "Pd", "Pd", "Pd", "Pd", "Pd", "Pd", "Pd", "Pd", "Pd", "Pd", "Pd", "Pd", "Pd", "Pd", "Pd", "Pd", "Pd", "Pd", "Pd", "Pd", "Pd", "Pd", "Pd", "Pd", "Pd", "Pd", "Pd", "Pd", "Pd", "Pd", "Pd", "Pd", "Pd", "Pd", "Pd", "Pd", "Pd", "Pd", "Pd", "Pd", "Pd", "Pd", "Pd", "Pd", "Pd", "Pd", "Pd", "Pd", "Pd", "Pd", "Pd", "Pd", "Pd", "Pd", "Pd", "Pd", "Pd", "Pd", "Pd", "Pd", "Pd", "Pd"], "positions_angstrom": [[2.178, -5.12, 5.5], [0.395, -0.324, 5.5], [10.102, -6.69, 5.5], [8.32, -1.895, 5.5], [11.393, -3.023, 6.428], [13.176, -7.818, 6.428], [5.548, -7.052, 6.429], [3.766, -2.257, 6.429], [11.928, -6.438, 6.149], [10.146, -1.643, 6.149], [5.506, -8.912, 6.149], [3.724, -4.116, 6.149], [9.339, -7.655, 6.781], [7.557, -2.86, 6.781], [15.652, -4.887, 6.781], [13.87, -0.092, 6.781], [7.039, -4.629, 6.499], [8.821, -9.424, 6.499], [14.104, -3.885, 6.499], [15.887, -8.68, 6.499], [8.057, -6.739, 7.792], [6.275, -1.944, 7.792], [13.497, -1.622, 7.793], [15.279, -6.417, 7.793], [3.728, -8.656, 8.012], [1.946, -3.861, 8.012], [8.966, -2.998, 8.012], [10.749, -7.793, 8.012], [15.285, -2.434, 8.211], [17.068, -7.229, 8.211], [8.882, -4.957, 8.21], [7.1, -0.162, 8.21], [12.504, -3.474, 7.727], [14.286, -8.269, 7.727], [6.096, -5.986, 7.727], [4.314, -1.19, 7.727], [12.175, -5.362, 7.999], [10.392, -0.567, 7.999], [4.614, -4.77, 8.0], [6.396, -9.566, 8.0], [11.455, -2.828, 9.244], [13.237, -7.624, 9.244], [5.724, -7.16, 9.244], [3.942, -2.364, 9.244], [7.327, -4.769, 9.415], [9.11, -9.564, 9.415], [14.231, -3.591, 9.415], [16.013, -8.386, 9.415], [7.83, -8.005, 9.463], [6.048, -3.21, 9.463], [14.281, -5.607, 9.463], [12.498, -0.812, 9.463], [5.035, -9.044, 9.463], [3.253, -4.249, 9.463], [11.486, -6.646, 9.463], [9.703, -1.851, 9.463], [2.936, -6.122, 9.662], [1.154, -1.327, 9.662], [10.022, -5.434, 9.662], [8.24, -0.639, 9.662], [3.751, -8.432, 10.762], [1.99, -3.634, 10.767], [9.176, -3.163, 10.761], [10.947, -7.96, 10.766], [12.489, -5.603, 10.826], [10.703, -0.804, 10.804], [4.706, -4.395, 10.819], [6.495, -9.2, 10.77], [11.318, -3.983, 10.782], [13.129, -8.777, 10.784], [4.828, -6.356, 10.719], [2.965, -1.61, 10.786], [8.416, -5.034, 10.885], [6.621, -0.225, 10.892], [14.842, -2.628, 10.878], [16.654, -7.512, 10.902], [8.067, -6.924, 11.089], [6.19, -2.116, 11.121], [13.334, -1.49, 11.106], [15.176, -6.255, 11.085], [7.239, -4.383, 12.252], [8.958, -9.2, 12.261], [14.388, -3.93, 12.213], [16.097, -8.733, 12.269], [2.855, -6.312, 12.466], [1.15, -1.496, 12.367], [9.86, -5.364, 12.474], [7.914, -0.528, 12.596], [16.331, -4.802, 12.412], [14.502, -0.097, 12.87], [9.735, -7.249, 12.881], [8.118, -2.474, 13.018], [13.75, -5.822, 12.444], [11.862, -1.075, 12.503], [7.215, -8.202, 12.415], [5.471, -3.424, 12.444], [11.339, -2.982, 12.567], [13.119, -7.698, 12.567], [5.54, -7.157, 12.377], [3.672, -2.627, 12.732], [12.525, -5.07, 13.773], [10.494, -0.401, 13.65], [5.114, -4.906, 13.71], [6.567, -9.558, 13.618], [7.857, -7.124, 13.817], [6.242, -2.412, 13.827], [13.176, -1.285, 13.816], [15.044, -6.107, 13.765], [7.12, -5.374, 13.848], [6.059, -0.574, 13.794], [13.957, -3.042, 13.81], [15.512, -7.915, 13.892], [4.221, -6.683, 13.644], [2.371, -1.776, 13.78], [10.696, -4.339, 13.752], [12.352, -8.942, 13.777], [3.968, -8.452, 14.256], [1.095, -3.0, 14.521], [9.252, -3.27, 14.376], [10.792, -7.971, 14.279], [10.562, -16.66, 15.859], [9.393, -8.761, 15.956], [9.994, -12.608, 15.909], [11.783, -10.361, 16.014], [13.511, -8.168, 16.021], [12.334, -14.391, 15.909], [14.124, -12.049, 15.962], [15.854, -9.84, 15.905], [17.503, -7.588, 15.906], [14.643, -15.955, 15.813], [16.379, -13.736, 15.957], [18.176, -11.525, 16.037], [19.976, -9.405, 15.862], [18.826, -15.503, 15.872], [20.689, -13.321, 15.951], [7.615, -11.037, 15.961], [8.208, -15.018, 15.907], [5.002, -7.335, 17.736], [7.335, -9.016, 17.741], [7.954, -12.996, 17.774], [9.681, -10.693, 17.783], [11.425, -8.396, 17.773], [10.276, -14.648, 17.73], [12.04, -12.416, 17.772], [13.841, -10.127, 17.803], [15.575, -7.87, 17.77], [12.613, -16.309, 17.731], [14.392, -14.112, 17.76], [16.128, -11.83, 17.782], [17.904, -9.57, 17.764], [16.747, -15.751, 17.748], [18.526, -13.555, 17.762], [20.28, -11.275, 17.776], [20.872, -15.247, 17.778], [10.6, -16.627, 19.539], [9.392, -8.729, 19.539], [9.996, -12.678, 19.539], [11.748, -10.421, 19.539], [13.501, -8.165, 19.539], [12.353, -14.37, 19.539], [14.105, -12.114, 19.539], [15.857, -9.857, 19.539], [17.61, -7.601, 19.539], [14.709, -16.063, 19.539], [16.461, -13.806, 19.539], [18.214, -11.55, 19.539], [19.966, -9.293, 19.539], [18.818, -15.499, 19.539], [20.57, -13.242, 19.539], [7.64, -10.986, 19.539], [8.244, -14.934, 19.539], [4.981, -7.319, 21.485], [7.338, -9.011, 21.485], [7.942, -12.96, 21.485], [9.694, -10.704, 21.485], [11.446, -8.447, 21.485], [10.298, -14.652, 21.485], [12.05, -12.396, 21.485], [13.803, -10.139, 21.485], [15.555, -7.883, 21.485], [12.655, -16.345, 21.485], [14.407, -14.088, 21.485], [16.159, -11.832, 21.485], [17.912, -9.575, 21.485], [16.764, -15.781, 21.485], [18.516, -13.524, 21.485], [20.268, -11.268, 21.485], [20.872, -15.217, 21.485]]}, "run_times": ["search of a film's placings with PET-MAD (188 atoms): 436 s on 16 vCPUs (AMD EPYC).", "r²SCAN+rVV10 relaxation of a slab, 5 runs (68 to 188 atoms): 52 to 865 s each on 16 vCPUs (AMD EPYC).", "r²SCAN+rVV10 levels of a slab (188 atoms): 158 s on 16 vCPUs (AMD EPYC)."]}